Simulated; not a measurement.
{"formula": "C9H9ClCuN5", "space_group": "P-1", "property": "Bader charges", "method": {"name": "r²SCAN+rVV10, with Bader's analysis of the density", "program": "our DFT code", "known_error": "In our tests on over 100 crystals, our DFT code's and VASP's mean charges of an element differed by 0.01 e in the median, and by about 0.3 e at most, in perchlorates, where our DFT code's match a calculation with all the electrons."}, "notes": ["Sites are numbered by element in the order of the structure's list, and are given only where an element's atoms differ by 0.05 e or more.", "A Bader charge is not an oxidation state: in a salt it's usually smaller, and in an alloy it also counts how the atoms share the space.", "Our own script averages the atoms' charges, and gives any maximum of the density on a bond between two like atoms of a non-metal or metalloid to those atoms.", "The remaining notes are on the crystal's structure and ground state.", "r²SCAN binds monovalent Cu in halides too weakly against divalent Cu and the metal, by 0.3 to 0.5 eV for each Cu atom in our tests against measurement. So it makes the real CuCl, CuBr and CuI unstable, and halides with less Cu too stable.", "r²SCAN+rVV10 puts Cu's and Ag's filled d levels too high, so such a compound's gap is typically 0.6 to 1.1 eV too narrow, and can close."], "structure": {"cell": {"a": 7.215, "b": 7.451, "c": 9.702, "alpha": 82.77, "beta": 77.56, "gamma": 85.23}, "sites": [["Cu", "2i", 0.1623, 0.3305, 0.3871], ["C", "2i", 0.0796, 0.1458, 0.6637], ["C", "2i", 0.1729, 0.8103, 0.9277], ["C", "2i", 0.1957, 0.1094, 0.5211], ["C", "2i", 0.1983, 0.5871, 0.1337], ["C", "2i", 0.2828, 0.7157, 0.0267], ["C", "2i", 0.3689, 0.184, 0.4628], ["C", "2i", 0.4379, 0.3307, 0.8752], ["C", "2i", 0.4665, 0.547, 0.2301], ["C", "2i", 0.47, 0.7555, 0.0213], ["N", "2i", 0.0135, 0.212, 0.064], ["N", "2i", 0.0663, 0.0949, 0.1627], ["N", "2i", 0.0864, 0.9933, 0.7736], ["N", "2i", 0.239, 0.9398, 0.8252], ["N", "2i", 0.2875, 0.5055, 0.2341], ["H", "2i", 0.0708, 0.8287, 0.3383], ["H", "2i", 0.0551, 0.5481, 0.1401], ["H", "2i", 0.1289, 0.2634, 0.6989], ["H", "2i", 0.1598, -0.0083, 0.479], ["H", "2i", 0.2918, 0.3047, 0.8781], ["H", "2i", 0.4291, 0.2726, 0.5204], ["H", "2i", 0.4666, 0.1264, 0.3758], ["H", "2i", 0.4583, 0.1483, 0.0625], ["H", "2i", 0.4648, 0.5222, 0.6877], ["Cl", "2i", 0.1501, 0.614, 0.596]], "relaxed_in": "r²SCAN+rVV10", "starting_structure": "a measured one from the Crystallography Open Database"}, "values": {"mean_charges_e": {"Cu": 0.75, "C": 0.24, "N": -0.61, "H": 0.09, "Cl": -0.7}, "charges_of_unlike_sites_e": {"C1": 0.33, "C2": 1.03, "C3": -0.13, "C4": 0.55, "C5": 0.02, "C6": -0.16, "C7": 0.0, "C8": 0.51, "C9": -0.02, "N1": -0.64, "N2": -0.08, "N3": -0.33, "N4": -0.65, "N5": -1.33}, "mean_basin_volumes_Å3": {"Cu": 13.2, "C": 9.6, "N": 12.8, "H": 5.9, "Cl": 30.8}}, "ground_state": {"method": "r²SCAN+rVV10", "program": "our DFT code", "energy_above_hull_meV_per_atom": 281, "magnetic_order": "none"}, "notes_on_the_results": {"notes": ["The remaining notes are on the crystal's structure and ground state.", "Its volume ends 6% smaller than in the measured structure from which it began. The calculation leaves out thermal and zero-point expansion."]}, "run_times": {"this_property": ["Our DFT code, r²SCAN+rVV10 single point with Bader charges (50 atoms, 75 k-points): 31 s on 16 vCPUs (AMD EPYC)."]}}